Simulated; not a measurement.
{"formula": "Sc2Zr2BiSb", "space_group": "I4mm", "property": "magnetic ground state among collinear orders", "method": {"name": "r²SCAN", "program": "dft", "known_error": "On metals with no moment on V to Ni or in an f shell in our tests, it told rightly whether a magnet has a net moment or is an antiferromagnet in 4 of 7, gave moments to 7 of 18 that have no magnetic order, and made weak magnets' moments several times too large. Its competing phases and elements may have used any of our builds. Put on one zero, their energies agreed within 0.13 meV per atom in nine of ten, but about one magnetic run in fifty ended in another state."}, "notes": ["The values leave out spin–orbit coupling."], "values": {"magnetic_order": "none", "kind_of_order_is_decided_in_this_method": true, "net_moment_μB_per_formula_unit": 0.0}, "structure": {"cell": {"a": 4.206, "c": 16.06}, "sites": [["Sc", "2a", 0, 0, 0], ["Sc", "2a", 0, 0, 0.3457], ["Zr", "4b", 0, 0.5, 0.1681], ["Bi", "2a", 0, 0, 0.8132], ["Sb", "2a", 0, 0, 0.5296]], "relaxed_in": "r²SCAN", "starting_structure": "a calculated one from the Open Quantum Materials Database"}, "ground_state": {"method": "r²SCAN", "program": "dft", "energy_above_hull_meV_per_atom": 11}, "notes_on_the_results": {"notes": ["Weak moments appear on a coarse mesh of k-points, but not on the finest."]}}